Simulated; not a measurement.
{"formula": "Rb2Mn3O4", "space_group": "C2/c", "property": "surface energy and band edges", "of": {"face": "(2 0 -1)", "termination": "O, with MnO at 0.60 Å beneath it as cut"}, "method": {"name": "r²SCAN+U (U = 1.7 eV on Mn) on a slab, with HSE06 for the band edges that are marked so", "program": "dft", "known_error": "Magnets with a gap are untested, and on ten faces of other crystals ionisation energies were on average 0.8 eV too low in r²SCAN and 0.4 eV off in HSE06, and up to 1.7 and 1.1 too low. No slab in those tests had a U."}, "notes": ["The slab was started in the crystal's magnetic order, and no other was tried at the face.", "The band edges are the crystal's own, and leave out the face's states in the gap.", "The moments are sizes, for each element's outermost atoms, however deep those lie. Each is within a sphere whose radius is about 0.4 of its atom's shortest bond, so a change in that bond at the face changes the value by that alone.", "The cut breaks 10.3 Rb–O (2.95 to 3.04 Å) and 6.9 Mn–O (2.05 to 2.12 Å) bonds per nm², for the two new faces together.", "With a U, the d or f electrons at a face may have several states, and no other was sought.", "The slab is bare and stoichiometric. A learned potential (PET-OMat) chose its cut and starting positions, from which r²SCAN+U relaxed it, with its middle held. A reconstruction may have been missed.", "The remaining notes are on the crystal's structure and ground state.", "In our tests on oxides of divalent Mn or Ni, the gap in r²SCAN with a U was mostly too narrow, by up to 1.8 eV.", "r²SCAN+U can choose the wrong magnetic order, or give one to a crystal that really has none."], "caution": "The crystal's structure or ground state is in some doubt; see the notes after the results.", "structure": {"cell": {"a": 15.507, "b": 6.693, "c": 5.851, "beta": 101.83}, "sites": [["Rb", "8f", 0.1156, 0.1251, 0.4953], ["Mn", "4e", 0, 0.5195, 0.25], ["Mn", "8f", 0.1936, 0.3856, 0.0825], ["O", "8f", 0.0614, 0.3297, 0.0419], ["O", "8f", 0.2412, 0.3746, 0.7815]], "relaxed_in": "r²SCAN+U (U = 1.7 eV on Mn)", "starting_structure": "a calculated one from the Materials Project", "slab": {"atoms": 72, "thickness_A": 20.4, "surface_cell": {"a": 6.69, "b": 9.32, "gamma": 111.0}}}, "values": {"surface_energy_J_per_m2": 0.63, "ionisation_energy_eV": 2.9, "electron_affinity_eV": 1.44, "ionisation_energy_hse06_eV": 3.35, "electron_affinity_hse06_eV": 1.12, "gap_at_face_eV": 1.07, "filled_surface_states_above_valence_top_eV": 0.14, "empty_surface_states_below_conduction_bottom_eV": 0.24, "tensile_surface_stress_averaged_over_directions_N_per_m": 0.5, "outer_atoms_move_out_from_slab_middle_A": {"O": -0.46}, "moment_within_spheres_of_topmost_atoms_μB": {"Mn": 3.79}, "their_moment_within_spheres_in_the_crystal_μB": {"Mn": 3.95}}, "ground_state": {"method": "r²SCAN+U", "program": "dft", "energy_above_hull_meV_per_atom": 0, "magnetic_order": "antiferromagnetic"}, "notes_on_the_results": {"notes": ["The remaining notes are on the crystal's structure and ground state.", "A non-collinear magnetic order, of which none was calculated, is likely to be lower."]}, "run_times": {"this_property": ["The learned potential PET-OMat, first guess at the structure, which DFT may not use (18 atoms): 10 s on 4 vCPUs (AMD EPYC).", "The learned potential PET-OMat, screening and relaxations of candidate slabs, 4 runs: from 86 s (at most 96 atoms, 1 face) to 4.8 min (at most 96 atoms, 13 faces) on 16 vCPUs, summing to 12 min.", "r²SCAN+U relaxation in a fixed cell, 6 runs (spin-polarised, cell with vacuum): from 53 s (54 atoms, 6 k-points, 7 steps) to 4.7 min (108 atoms, 8 k-points, 5 steps) on 16 vCPUs, summing to 13 min.", "r²SCAN+U single point, 10 runs (spin-polarised): from 17 s (36 atoms, 6 k-points, cell with vacuum) to 5.7 min (108 atoms, 10 k-points, cell with vacuum) on 16 vCPUs, summing to 14 min.", "r²SCAN+U single point, 2 runs (18 atoms, spin-polarised): 46 s (45 k-points) and 66 s (48 k-points) on 4 vCPUs (Intel Xeon).", "r²SCAN+U single point with band energies, 3 runs (spin-polarised, cell with vacuum): from 3.8 min (54 atoms, 12 k-points, bands at 29 k-points) to 10 min (108 atoms, 10 k-points, bands at 22 k-points) on 16 vCPUs (Intel Xeon), summing to 19 min.", "r²SCAN+U single point with band energies (18 atoms, 30 k-points, bands at 1 k-point, spin-polarised): 52 s on 4 vCPUs (Intel Xeon).", "HSE06 single point with band energies (18 atoms, 30 k-points, bands at 1 k-point, spin-polarised): 32 s on 16 vCPUs (AMD EPYC).", "HSE06 single point, 3 runs (spin-polarised, cell with vacuum): from 2.3 min (54 atoms, 4 k-points) to 23 min (72 atoms, 6 k-points) on 16 vCPUs (Intel Xeon), summing to 29 min.", "Together these used 24 vCPU-hours.", "These runs were for 3 cuts of its faces together."]}}